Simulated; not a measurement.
{"formula": "Ca3SbBO3", "space_group": "P6_3/mmc", "property": "point defect", "of": {"defect": "O on Sb's site"}, "method": {"name": "HSE06 supercell at one k-point, with the atoms held where r²SCAN left them after a search in PBEsol, and corrected for its size", "program": "VASP 6.6.1, with our DFT code for the band gap and the permittivities, and pydefect 0.10.1 for the correction"}, "notes": ["Charges from +1 to −3 were calculated, in a supercell of 64 atoms whose images lie 10.3 Å apart. There, at one mean-value k-point, away from Γ, VASP relaxed 20 defect structures with PBEsol, and then, with r²SCAN, the best at each charge that the defect held. A relaxation stops, often at its first step in the second functional, once it is predicted to gain under 4 meV more in the first or 8 meV in the second, and that gain is counted. One that runs out of steps may have up to 50 meV left. The size correction (after Kumagai and Oba) uses a static permittivity of 10.0 to 13.8 by axis.", "Only the nearest neighbours are listed, so longer bonds may be left out.", "The remaining notes are on the crystal's structure and ground state.", "The gap in r²SCAN is typically 20 to 30% too narrow, by our tests.", "With spin–orbit coupling a gap in r²SCAN is usually too narrow, so it needn't be nearer the real one than the gap without."], "caution": "Some of these results are doubtful; see the notes after them.", "values": {"host_band_gap_eV": 2.89, "stable_charges": [1, 0, -1], "transition_levels": [{"charges": "+1/0", "above_valence_band_eV": 1.48, "below_conduction_band_eV": 1.41}, {"charges": "0/-1", "above_valence_band_eV": 2.24, "below_conduction_band_eV": 0.65}]}, "structure": {"cell": {"a": 5.132, "c": 12.781}, "sites": [["Ca", "2b", 0, 0, 0.25], ["Ca", "4f", "1/3", "2/3", 0.6135], ["Sb", "2a", 0, 0, 0], ["B", "2c", "1/3", "2/3", 0.25], ["O", "6h", 0.4879, 0.9758, 0.25]], "relaxed_in": "r²SCAN", "starting_structure": "a calculated one, made by putting other elements into a structure from the Materials Project or the Crystallography Open Database and relaxing it with the learned potential PET-OMat"}, "ground_state": {"method": "r²SCAN", "program": "our DFT code", "energy_above_hull_meV_per_atom": 0, "magnetic_order": "none"}, "notes_on_the_results": {"notes": ["VASP then ran HSE06 on four of the defect's structures and on the perfect cell, with the atoms held. Those are the states that were stable in r²SCAN or might become so, and the hybrid hasn't tested any other charge. The valence-band top is the perfect cell's highest level, moved by r²SCAN's step from its k-point to the true top, and the gap of 2.9 eV is HSE06's by our DFT code. These values leave out spin–orbit coupling, which narrows the ground state's gap by 0.16 eV.", "As the Fermi level rises through the gap, the defect's charge goes from +1 to 0, then −1. (+1/0) lies 1.48 eV above the valence-band top and 1.41 eV below the conduction-band bottom. (0/−1) lies 2.24 eV above the valence-band top and 0.65 eV below the conduction-band bottom.", "Counting from the valence-band top, the study from r²SCAN's energies, in the same gap, has (+1/0) at 1.39 eV; (0/−1) at 2.22 eV.", "At a charge of +1, it has 4 Ca at 2.47 to 2.51 Å, where Sb had 8 Ca at 3.20 to 3.30 Å (of which 4 Ca are now 4.09 to 4.44 Å away), and lies 1.3 Å off the site. At a charge of 0, with one unpaired electron and 31% of the atoms' spin on one O, it has 4 Ca at 2.37 to 2.47 Å, where Sb had 8 Ca at 3.20 to 3.30 Å (of which 4 Ca are now 4.31 to 4.60 Å away), and lies 1.6 Å off the site. At a charge of −1, it has 4 Ca at 2.29 to 2.40 Å, where Sb had 8 Ca at 3.20 to 3.30 Å (of which 4 Ca are now 4.48 to 4.71 Å away), and lies 1.8 Å off the site.", "HSE06 often makes so wide a gap too narrow, by a few tenths of an eV or, in the widest, by over 2 eV, so levels may lie further from one edge or both than is given, and one just inside the true gap may be missed."], "on_the_method": {"known_error": "This sort of defect wasn't checked systematically, but donors' levels deeper than 0.1 eV were 0.3 eV from measured ones on average, and anion vacancies' 0.5 eV."}}, "run_times": {"this_property": ["Our DFT code, r²SCAN single point (16 atoms, 50 k-points): 10 s on 4 vCPUs (Intel Xeon).", "Our DFT code, HSE06 single point with band energies (16 atoms, 50 k-points, bands at 1 k-point): 49 s on 16 vCPUs (Intel Xeon).", "Our DFT code, r²SCAN single point with band energies (16 atoms, 108 k-points, bands at 4 k-points): 16 s on 4 vCPUs (Intel Xeon).", "Our DFT code, r²SCAN DFPT Γ-point phonons, permittivity and Born charges with their ground state (16 atoms, 81 k-points, further k-points of its own for the field's response): 46 s on 16 vCPUs (AMD EPYC).", "pydefect, finite-size charge corrections, 23 runs: 2 to 4 s each on 4 vCPUs (Intel Xeon), summing to 57 s.", "Its runs, timed or not, include those on the perfect crystal, and the semilocal search for the defect's structures."]}}